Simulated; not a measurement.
{"material": "amorphous Ga₀.₅Si₀.₅O₁.₂₇N₀.₃₂ on 4H-SiC", "family": "amorphous insulators on GaN and silicon carbide", "design": {"channel": "4H-SiC", "host": "Si", "guest": "Ga", "share": 0.5, "nitrogen": 0.2}, "what": "one periodic stack of amorphous Ga₀.₅Si₀.₅O₁.₂₇N₀.₃₂ and 4H-SiC(0001), with two interfaces", "formula": "Ga22C120H24N16O65Si142", "method": "Quenched from the melt with the learned potential PET-MAD, and partly relaxed in r²SCAN with the channel's inner planes held. The barriers use this stack's line-up, HSE06 edges for the channel, and dielectric-dependent PBE0 edges for the vibrating glass. The channel is two mirrored halves, whose backs are capped with hydrogen and face each other across a gap.", "check_against_measurements": {"summary": "Barriers for holes were compared with 18 photoemission values from three groups, mostly of simple oxides on GaN. A change of insulator within one group's values was 0.63 eV off, against 1.03 eV for predicting no change, but among the metal oxides alone it was hardly better than predicting no change. Barriers for electrons failed the same check (1.6 eV off, no better than no change), and oxynitrides, the interface's own dipole and the other properties are unchecked.", "properties": {"barrier for holes": {"bar": "missed, with an error in a change of 0.63 eV, where 0.5 was allowed and predicting no change gives 1.03", "least_change_taken_as_resolved": "0.65 eV"}}, "failed": {"barrier for electrons": "an error in a change of 1.63 eV, against a bar of 0.50 and 1.60 for predicting no change"}}, "known_limit": "Against 12 measured cases on GaN and SiC, ten of this method's conduction edges were within about 0.8 eV, as often high as low. MgO's was about 3 eV too low, and that of an oxide of Al and Ti 1.5 eV too high. So a change in the barrier for electrons between insulators was no better than predicting none.", "caveats": ["By our own rule, a cell is partly crystallised if its cations' strongest Bragg peak is over half a perfect crystal's. Glassy ones have 0.15 to 0.4 of it, and some lie between.", "The hybrid's gaps of these glasses can miss those of real films by about 2 eV either way. Silica's is 9.9 eV against a measured 8.9 (Afanas'ev and Stesmans, 2000), and MgO's barriers on GaN are 2.3 eV for holes and 0.1 for electrons, against a measured 1.2 and 2.8 (Supardan and colleagues, 2019)."], "against_photoemission": "This very pair wasn't compared. In the check's SiO₂ on 4H-SiC, the insulator's conduction edge over the channel's valence edge is 0.13 eV above one group's measured value, and the barrier for holes is 0.88 eV above one group's measured value. Nitrogen moves the valence edge, and this design may miss by another amount.", "quench_ps": 14.1, "partly_crystallised": false, "strongest_bragg_peak_of_the_cations": 0.19, "barriers_ev": {"electrons": 0.735, "holes": 1.6}, "r2scan_gap_at_one_k_point_ev": 1.396, "largest_force_left_ev_angstrom": 0.469, "structure_from_learned_potential": {"lattice_angstrom": [[9.228, 5.328, 0.0], [-9.228, 5.328, 0.0], [0.0, 0.0, 46.272]], "sites_fractional": [["Si", 0.0031, 0.5052, 0.5897], ["Si", 0.1665, 0.8375, 0.5933], ["Si", 0.989, 0.0031, 0.5957], ["Si", 0.1675, 0.3369, 0.5916], ["Si", 0.3317, 0.671, 0.594], ["Si", 0.3303, 0.1687, 0.5928], ["Si", 0.4955, 0.4996, 0.5915], ["Si", 0.664, 0.8325, 0.5928], ["Si", 0.5025, 0.008, 0.593], ["Si", 0.6663, 0.3384, 0.5917], ["Si", 0.831, 0.6644, 0.5933], ["Si", 0.8347, 0.1782, 0.5925], ["C", 0.1679, 0.6729, 0.5784], ["C", 0.3327, 0.0033, 0.579], ["C", 0.1606, 0.1649, 0.5794], ["C", 0.3323, 0.505, 0.5782], ["C", 0.4997, 0.837, 0.5798], ["C", 0.498, 0.3342, 0.5782], ["C", 0.6651, 0.6663, 0.5791], ["C", 0.8286, 0.005, 0.5797], ["C", 0.6678, 0.1723, 0.5783], ["C", 0.834, 0.5034, 0.5773], ["C", 0.9963, 0.8371, 0.5812], ["C", 0.0023, 0.3368, 0.5776], ["Si", 0.1673, 0.6682, 0.5379], ["Si", 0.3332, 0.0007, 0.5383], ["Si", 0.1649, 0.1653, 0.5384], ["Si", 0.3331, 0.5011, 0.5379], ["Si", 0.4999, 0.8339, 0.5386], ["Si", 0.4996, 0.3331, 0.5378], ["Si", 0.6663, 0.6662, 0.5381], ["Si", 0.8327, 0.0013, 0.5385], ["Si", 0.6668, 0.1674, 0.5379], ["Si", 0.8332, 0.5008, 0.5374], ["Si", 0.9993, 0.8343, 0.539], ["Si", 0.0004, 0.3334, 0.5374], ["C", 0.1667, 0.5, 0.5243], ["C", 0.3333, 0.8333, 0.5243], ["C", 0.1667, 1.0, 0.5243], ["C", 0.3333, 0.3333, 0.5243], ["C", 0.5, 0.6667, 0.5243], ["C", 0.5, 0.1667, 0.5243], ["C", 0.6667, 0.5, 0.5243], ["C", 0.8333, 0.8333, 0.5243], ["C", 0.6667, 1.0, 0.5243], ["C", 0.8333, 0.3333, 0.5243], ["C", 0.0, 0.6667, 0.5243], ["C", 0.0, 0.1667, 0.5243], ["Si", 0.1667, 0.5, 0.4834], ["Si", 0.3333, 0.8333, 0.4834], ["Si", 0.1667, 1.0, 0.4834], ["Si", 0.3333, 0.3333, 0.4834], ["Si", 0.5, 0.6667, 0.4834], ["Si", 0.5, 0.1667, 0.4834], ["Si", 0.6667, 0.5, 0.4834], ["Si", 0.8333, 0.8333, 0.4834], ["Si", 0.6667, 1.0, 0.4834], ["Si", 0.8333, 0.3333, 0.4834], ["Si", 0.0, 0.6667, 0.4834], ["Si", 0.0, 0.1667, 0.4834], ["C", 0.1667, 0.6667, 0.4698], ["C", 0.3333, 0.0, 0.4698], ["C", 0.1667, 0.1667, 0.4698], ["C", 0.3333, 0.5, 0.4698], ["C", 0.5, 0.8333, 0.4698], ["C", 0.5, 0.3333, 0.4698], ["C", 0.6667, 0.6667, 0.4698], ["C", 0.8333, 0.0, 0.4698], ["C", 0.6667, 0.1667, 0.4698], ["C", 0.8333, 0.5, 0.4698], ["C", 0.0, 0.8333, 0.4698], ["C", 0.0, 0.3333, 0.4698], ["Si", 0.1667, 0.6667, 0.429], ["Si", 0.3333, 0.0, 0.429], ["Si", 0.1667, 0.1667, 0.429], ["Si", 0.3333, 0.5, 0.429], ["Si", 0.5, 0.8333, 0.429], ["Si", 0.5, 0.3333, 0.429], ["Si", 0.6667, 0.6667, 0.429], ["Si", 0.8333, 0.0, 0.429], ["Si", 0.6667, 0.1667, 0.429], ["Si", 0.8333, 0.5, 0.429], ["Si", 0.0, 0.8333, 0.429], ["Si", 0.0, 0.3333, 0.429], ["C", 1.0, 0.5, 0.4155], ["C", 0.1667, 0.8333, 0.4155], ["C", 0.0, 0.0, 0.4155], ["C", 0.1667, 0.3333, 0.4155], ["C", 0.3333, 0.6667, 0.4155], ["C", 0.3333, 0.1667, 0.4155], ["C", 0.5, 0.5, 0.4155], ["C", 0.6667, 0.8333, 0.4155], ["C", 0.5, 1.0, 0.4155], ["C", 0.6667, 0.3333, 0.4155], ["C", 0.8333, 0.6667, 0.4155], ["C", 0.8333, 0.1667, 0.4155], ["Si", 1.0, 0.5, 0.3746], ["Si", 0.1667, 0.8333, 0.3746], ["Si", 0.0, 0.0, 0.3746], ["Si", 0.1667, 0.3333, 0.3746], ["Si", 0.3333, 0.6667, 0.3746], ["Si", 0.3333, 0.1667, 0.3746], ["Si", 0.5, 0.5, 0.3746], ["Si", 0.6667, 0.8333, 0.3746], ["Si", 0.5, 1.0, 0.3746], ["Si", 0.6667, 0.3333, 0.3746], ["Si", 0.8333, 0.6667, 0.3746], ["Si", 0.8333, 0.1667, 0.3746], ["C", 0.1667, 0.6667, 0.361], ["C", 0.3333, 0.0, 0.361], ["C", 0.1667, 0.1667, 0.361], ["C", 0.3333, 0.5, 0.361], ["C", 0.5, 0.8333, 0.361], ["C", 0.5, 0.3333, 0.361], ["C", 0.6667, 0.6667, 0.361], ["C", 0.8333, 0.0, 0.361], ["C", 0.6667, 0.1667, 0.361], ["C", 0.8333, 0.5, 0.361], ["C", 0.0, 0.8333, 0.361], ["C", 0.0, 0.3333, 0.361], ["H", 0.1667, 0.6667, 0.3378], ["H", 0.3333, 0.0, 0.3378], ["H", 0.1667, 0.1667, 0.3378], ["H", 0.3333, 0.5, 0.3378], ["H", 0.5, 0.8333, 0.3378], ["H", 0.5, 0.3333, 0.3378], ["H", 0.6667, 0.6667, 0.3378], ["H", 0.8333, 0.0, 0.3378], ["H", 0.6667, 0.1667, 0.3378], ["H", 0.8333, 0.5, 0.3378], ["H", 0.0, 0.8333, 0.3378], ["H", 0.0, 0.3333, 0.3378], ["Si", 0.0021, 0.5063, 0.0013], ["Si", 0.1655, 0.8339, 0.9997], ["Si", 0.0046, 0.0049, 0.9992], ["Si", 0.1671, 0.3363, 0.0007], ["Si", 0.3375, 0.6706, 0.0], ["Si", 0.3362, 0.1737, 0.0007], ["Si", 0.5023, 0.5035, 0.0018], ["Si", 0.6718, 0.8394, 0.9999], ["Si", 0.506, 0.0029, 0.9991], ["Si", 0.6649, 0.3339, 0.0018], ["Si", 0.8366, 0.6693, 0.9999], ["Si", 0.8374, 0.1733, 0.0008], ["C", 0.1694, 0.6704, 0.0137], ["C", 0.3349, 0.0031, 0.0112], ["C", 0.1693, 0.1709, 0.0136], ["C", 0.334, 0.502, 0.0136], ["C", 0.5026, 0.8359, 0.0138], ["C", 0.5002, 0.3356, 0.0154], ["C", 0.6705, 0.6706, 0.013], ["C", 0.839, 0.0062, 0.0136], ["C", 0.669, 0.1697, 0.0142], ["C", 0.8342, 0.5019, 0.0138], ["C", 0.0013, 0.8368, 0.0135], ["C", 0.0034, 0.3403, 0.0135], ["Si", 0.1672, 0.6675, 0.0546], ["Si", 0.3336, 0.0004, 0.0538], ["Si", 0.1671, 0.1673, 0.0546], ["Si", 0.3333, 0.5003, 0.0546], ["Si", 0.5005, 0.8339, 0.0543], ["Si", 0.4996, 0.3333, 0.0554], ["Si", 0.6677, 0.6677, 0.0543], ["Si", 0.8342, 0.0008, 0.0543], ["Si", 0.6669, 0.1666, 0.0547], ["Si", 0.8335, 0.5004, 0.0548], ["Si", 0.9999, 0.834, 0.0543], ["Si", 0.0005, 0.3346, 0.0548], ["C", 0.1667, 0.5, 0.0679], ["C", 0.3333, 0.8333, 0.0679], ["C", 0.1667, 1.0, 0.0679], ["C", 0.3333, 0.3333, 0.0679], ["C", 0.5, 0.6667, 0.0679], ["C", 0.5, 0.1667, 0.0679], ["C", 0.6667, 0.5, 0.0679], ["C", 0.8333, 0.8333, 0.0679], ["C", 0.6667, 1.0, 0.0679], ["C", 0.8333, 0.3333, 0.0679], ["C", 0.0, 0.6667, 0.0679], ["C", 0.0, 0.1667, 0.0679], ["Si", 0.1667, 0.5, 0.1088], ["Si", 0.3333, 0.8333, 0.1088], ["Si", 0.1667, 1.0, 0.1088], ["Si", 0.3333, 0.3333, 0.1088], ["Si", 0.5, 0.6667, 0.1088], ["Si", 0.5, 0.1667, 0.1088], ["Si", 0.6667, 0.5, 0.1088], ["Si", 0.8333, 0.8333, 0.1088], ["Si", 0.6667, 1.0, 0.1088], ["Si", 0.8333, 0.3333, 0.1088], ["Si", 0.0, 0.6667, 0.1088], ["Si", 0.0, 0.1667, 0.1088], ["C", 0.1667, 0.6667, 0.1225], ["C", 0.3333, 0.0, 0.1225], ["C", 0.1667, 0.1667, 0.1225], ["C", 0.3333, 0.5, 0.1225], ["C", 0.5, 0.8333, 0.1225], ["C", 0.5, 0.3333, 0.1225], ["C", 0.6667, 0.6667, 0.1225], ["C", 0.8333, 0.0, 0.1225], ["C", 0.6667, 0.1667, 0.1225], ["C", 0.8333, 0.5, 0.1225], ["C", 0.0, 0.8333, 0.1225], ["C", 0.0, 0.3333, 0.1225], ["Si", 0.1667, 0.6667, 0.1633], ["Si", 0.3333, 0.0, 0.1633], ["Si", 0.1667, 0.1667, 0.1633], ["Si", 0.3333, 0.5, 0.1633], ["Si", 0.5, 0.8333, 0.1633], ["Si", 0.5, 0.3333, 0.1633], ["Si", 0.6667, 0.6667, 0.1633], ["Si", 0.8333, 0.0, 0.1633], ["Si", 0.6667, 0.1667, 0.1633], ["Si", 0.8333, 0.5, 0.1633], ["Si", 0.0, 0.8333, 0.1633], ["Si", 0.0, 0.3333, 0.1633], ["C", 1.0, 0.5, 0.1767], ["C", 0.1667, 0.8333, 0.1767], ["C", 0.0, 0.0, 0.1767], ["C", 0.1667, 0.3333, 0.1767], ["C", 0.3333, 0.6667, 0.1767], ["C", 0.3333, 0.1667, 0.1767], ["C", 0.5, 0.5, 0.1767], ["C", 0.6667, 0.8333, 0.1767], ["C", 0.5, 1.0, 0.1767], ["C", 0.6667, 0.3333, 0.1767], ["C", 0.8333, 0.6667, 0.1767], ["C", 0.8333, 0.1667, 0.1767], ["Si", 1.0, 0.5, 0.2177], ["Si", 0.1667, 0.8333, 0.2177], ["Si", 0.0, 0.0, 0.2177], ["Si", 0.1667, 0.3333, 0.2177], ["Si", 0.3333, 0.6667, 0.2177], ["Si", 0.3333, 0.1667, 0.2177], ["Si", 0.5, 0.5, 0.2177], ["Si", 0.6667, 0.8333, 0.2177], ["Si", 0.5, 1.0, 0.2177], ["Si", 0.6667, 0.3333, 0.2177], ["Si", 0.8333, 0.6667, 0.2177], ["Si", 0.8333, 0.1667, 0.2177], ["C", 0.1667, 0.6667, 0.2313], ["C", 0.3333, 0.0, 0.2313], ["C", 0.1667, 0.1667, 0.2313], ["C", 0.3333, 0.5, 0.2313], ["C", 0.5, 0.8333, 0.2313], ["C", 0.5, 0.3333, 0.2313], ["C", 0.6667, 0.6667, 0.2313], ["C", 0.8333, 0.0, 0.2313], ["C", 0.6667, 0.1667, 0.2313], ["C", 0.8333, 0.5, 0.2313], ["C", 0.0, 0.8333, 0.2313], ["C", 0.0, 0.3333, 0.2313], ["H", 0.1667, 0.6667, 0.2544], ["H", 0.3333, 0.0, 0.2544], ["H", 0.1667, 0.1667, 0.2544], ["H", 0.3333, 0.5, 0.2544], ["H", 0.5, 0.8333, 0.2544], ["H", 0.5, 0.3333, 0.2544], ["H", 0.6667, 0.6667, 0.2544], ["H", 0.8333, 0.0, 0.2544], ["H", 0.6667, 0.1667, 0.2544], ["H", 0.8333, 0.5, 0.2544], ["H", 0.0, 0.8333, 0.2544], ["H", 0.0, 0.3333, 0.2544], ["Si", 0.7386, 0.5043, 0.6504], ["N", 0.1826, 0.76, 0.8667], ["O", 0.3893, 0.4359, 0.8717], ["O", 0.1166, 0.8174, 0.7563], ["Si", 0.9801, 0.3171, 0.7285], ["O", 0.6465, 0.2079, 0.9122], ["O", 0.0563, 0.9044, 0.889], ["O", 0.8438, 0.1853, 0.9655], ["O", 0.3692, 0.0848, 0.8954], ["O", 0.1437, 0.4851, 0.8585], ["Si", 0.53, 0.2415, 0.8958], ["Ga", 0.3591, 0.2668, 0.7657], ["N", 0.6087, 0.5358, 0.8286], ["N", 0.8773, 0.6327, 0.8601], ["Si", 0.513, 0.3554, 0.9518], ["O", 0.8238, 0.184, 0.7196], ["Ga", 0.8784, 0.4913, 0.7663], ["O", 0.3279, 0.3682, 0.6743], ["Ga", 0.2546, 0.7409, 0.6569], ["O", 0.5261, 0.009, 0.9646], ["O", 0.1791, 0.8458, 0.6285], ["O", 0.3423, 0.0931, 0.7521], ["O", 0.508, 0.468, 0.7661], ["Ga", 0.6147, 0.2157, 0.7936], ["O", 0.6045, 0.1737, 0.6949], ["Ga", 0.6867, 0.012, 0.9492], ["N", 0.6924, 0.3559, 0.6284], ["O", 0.8487, 0.4557, 0.6691], ["O", 0.1703, 0.2112, 0.9053], ["O", 0.6394, 0.334, 0.9668], ["Si", 0.7955, 0.9296, 0.6508], ["O", 0.4089, 0.6754, 0.7336], ["Ga", 0.4726, 0.8643, 0.8063], ["O", 0.7259, 0.0156, 0.6656], ["Si", 0.2165, 0.2855, 0.7008], ["Si", 0.014, 0.1067, 0.7692], ["O", 0.1484, 0.3228, 0.9644], ["O", 0.1322, 0.61, 0.681], ["N", 0.836, 0.6464, 0.7691], ["Ga", 0.5594, 0.0189, 0.6707], ["N", 0.7702, 0.4061, 0.8003], ["N", 0.3581, 0.9201, 0.6761], ["O", 0.043, 0.0215, 0.8345], ["Ga", 0.4759, 0.347, 0.8382], ["O", 0.2886, 0.1757, 0.8451], ["O", 0.1862, 0.3364, 0.6265], ["Si", 0.3508, 0.6732, 0.93], ["O", 0.7476, 0.0296, 0.9116], ["O", 0.0221, 0.2519, 0.7563], ["N", 0.9723, 0.4714, 0.7352], ["Ga", 0.9892, 0.9477, 0.7052], ["O", 0.1413, 0.8071, 0.9645], ["Ga", 0.0008, 0.6019, 0.7048], ["O", 0.3325, 0.6587, 0.9654], ["O", 0.7798, 0.992, 0.8468], ["Si", 0.7792, 0.1917, 0.8988], ["O", 0.0291, 0.0167, 0.9642], ["Si", 0.7423, 0.6659, 0.8481], ["Si", 0.0282, 0.7426, 0.8811], ["Ga", 0.4867, 0.5546, 0.7325], ["O", 0.0037, 0.5204, 0.9636], ["O", 0.9945, 0.6641, 0.9149], ["O", 0.9998, 0.4962, 0.6247], ["O", 0.4616, 0.255, 0.8016], ["Si", 0.6568, 0.1426, 0.7254], ["O", 0.1432, 0.1144, 0.6936], ["Ga", 0.199, 0.0857, 0.8802], ["O", 0.8853, 0.0418, 0.7938], ["O", 0.4742, 0.4747, 0.6264], ["N", 0.1785, 0.1771, 0.7867], ["O", 0.3512, 0.7138, 0.8283], ["Ga", 0.0396, 0.3874, 0.9415], ["O", 0.6484, 0.2266, 0.7539], ["Ga", 0.7191, 0.6669, 0.703], ["O", 0.9493, 0.0014, 0.6308], ["Si", 0.8537, 0.3656, 0.6399], ["O", 0.8072, 0.7931, 0.8237], ["O", 0.857, 0.6611, 0.9646], ["O", 0.5769, 0.2988, 0.864], ["Si", 0.6656, 0.0562, 0.8472], ["O", 0.3473, 0.2076, 0.9636], ["O", 0.2333, 0.9654, 0.804], ["Ga", 0.6668, 0.542, 0.7905], ["O", 0.2125, 0.5073, 0.9201], ["Ga", 0.6098, 0.8338, 0.8895], ["O", 0.3687, 0.8676, 0.7703], ["O", 0.83, 0.8566, 0.6788], ["Ga", 0.1608, 0.1705, 0.9436], ["N", 0.3259, 0.1803, 0.63], ["O", 0.6841, 0.8542, 0.9654], ["O", 0.5035, 0.0308, 0.6275], ["Ga", 0.8842, 0.5145, 0.8306], ["O", 0.6723, 0.8197, 0.6278], ["N", 0.5377, 0.9362, 0.8705], ["Si", 0.1918, 0.6405, 0.842], ["O", 0.3261, 0.3494, 0.7287], ["O", 0.3276, 0.6737, 0.6285], ["Ga", 0.5285, 0.5402, 0.8995], ["Ga", 0.3572, 0.8933, 0.8849], ["O", 0.9365, 0.3114, 0.9099], ["O", 0.5707, 0.9646, 0.7299], ["Ga", 0.2232, 0.4227, 0.884], ["Si", 0.1957, 0.0893, 0.8153], ["O", 0.6835, 0.7079, 0.8778], ["O", 0.5036, 0.4891, 0.9666], ["N", 0.5897, 0.0601, 0.8162], ["N", 0.523, 0.3733, 0.9165], ["N", 0.5002, 0.6844, 0.9158], ["Si", 0.3283, 0.3371, 0.6408], ["O", 0.8482, 0.2186, 0.6277], ["O", 0.0675, 0.5941, 0.8175], ["N", 0.9655, 0.959, 0.7462], ["O", 0.6507, 0.5307, 0.6743], ["N", 0.9286, 0.7351, 0.713], ["Si", 0.4826, 0.8262, 0.7507], ["Si", 0.8778, 0.9651, 0.8238], ["Si", 0.2657, 0.9447, 0.7696], ["O", 0.5663, 0.8158, 0.7789], ["O", 0.8221, 0.6465, 0.6287], ["O", 0.096, 0.3355, 0.7034], ["Si", 0.0006, 0.6741, 0.9488], ["Ga", 0.3284, 0.0254, 0.6478], ["O", 0.7775, 0.2088, 0.8642], ["Si", 0.9536, 0.791, 0.7498], ["O", 0.3321, 0.8064, 0.9206]]}, "structure_after_r2scan": {"lattice_angstrom": [[9.228, 5.328, 0.0], [-9.228, 5.328, 0.0], [0.0, 0.0, 46.272]], "sites_fractional": [["Si", 0.0028, 0.5021, 0.5894], ["Si", 0.1663, 0.8329, 0.5932], ["Si", 0.9892, 0.9986, 0.5956], ["Si", 0.1677, 0.3336, 0.5912], ["Si", 0.3327, 0.6676, 0.5931], ["Si", 0.3298, 0.1644, 0.5925], ["Si", 0.4952, 0.4963, 0.5915], ["Si", 0.6639, 0.8288, 0.5927], ["Si", 0.503, 0.0042, 0.5926], ["Si", 0.6648, 0.3345, 0.5913], ["Si", 0.8294, 0.6608, 0.5933], ["Si", 0.834, 0.1741, 0.5923], ["C", 0.1675, 0.6692, 0.5783], ["C", 0.3326, 0.9996, 0.5791], ["C", 0.1602, 0.1615, 0.5794], ["C", 0.3327, 0.5016, 0.5781], ["C", 0.5006, 0.8345, 0.5795], ["C", 0.4972, 0.3313, 0.5782], ["C", 0.6645, 0.6631, 0.5791], ["C", 0.8288, 0.0018, 0.58], ["C", 0.6674, 0.1693, 0.5782], ["C", 0.8333, 0.5006, 0.5775], ["C", 0.996, 0.8333, 0.5815], ["C", 0.0021, 0.3337, 0.5778], ["Si", 0.1672, 0.6675, 0.5378], ["Si", 0.3332, 0.0, 0.5382], ["Si", 0.1647, 0.1646, 0.5384], ["Si", 0.3334, 0.5006, 0.5378], ["Si", 0.5003, 0.8336, 0.5384], ["Si", 0.4995, 0.3326, 0.5377], ["Si", 0.666, 0.6655, 0.5381], ["Si", 0.8327, 0.0008, 0.5385], ["Si", 0.6668, 0.167, 0.5378], ["Si", 0.8331, 0.5005, 0.5374], ["Si", 0.9992, 0.8336, 0.539], ["Si", 0.0005, 0.3328, 0.5374], ["C", 0.1667, 0.5, 0.5243], ["C", 0.3333, 0.8333, 0.5243], ["C", 0.1667, 1.0, 0.5243], ["C", 0.3333, 0.3333, 0.5243], ["C", 0.5, 0.6667, 0.5243], ["C", 0.5, 0.1667, 0.5243], ["C", 0.6667, 0.5, 0.5243], ["C", 0.8333, 0.8333, 0.5243], ["C", 0.6667, 1.0, 0.5243], ["C", 0.8333, 0.3333, 0.5243], ["C", 0.0, 0.6667, 0.5243], ["C", 0.0, 0.1667, 0.5243], ["Si", 0.1667, 0.5, 0.4834], ["Si", 0.3333, 0.8333, 0.4834], ["Si", 0.1667, 1.0, 0.4834], ["Si", 0.3333, 0.3333, 0.4834], ["Si", 0.5, 0.6667, 0.4834], ["Si", 0.5, 0.1667, 0.4834], ["Si", 0.6667, 0.5, 0.4834], ["Si", 0.8333, 0.8333, 0.4834], ["Si", 0.6667, 1.0, 0.4834], ["Si", 0.8333, 0.3333, 0.4834], ["Si", 0.0, 0.6667, 0.4834], ["Si", 0.0, 0.1667, 0.4834], ["C", 0.1667, 0.6667, 0.4698], ["C", 0.3333, 0.0, 0.4698], ["C", 0.1667, 0.1667, 0.4698], ["C", 0.3333, 0.5, 0.4698], ["C", 0.5, 0.8333, 0.4698], ["C", 0.5, 0.3333, 0.4698], ["C", 0.6667, 0.6667, 0.4698], ["C", 0.8333, 0.0, 0.4698], ["C", 0.6667, 0.1667, 0.4698], ["C", 0.8333, 0.5, 0.4698], ["C", 0.0, 0.8333, 0.4698], ["C", 0.0, 0.3333, 0.4698], ["Si", 0.1667, 0.6667, 0.429], ["Si", 0.3333, 0.0, 0.429], ["Si", 0.1667, 0.1667, 0.429], ["Si", 0.3333, 0.5, 0.429], ["Si", 0.5, 0.8333, 0.429], ["Si", 0.5, 0.3333, 0.429], ["Si", 0.6667, 0.6667, 0.429], ["Si", 0.8333, 0.0, 0.429], ["Si", 0.6667, 0.1667, 0.429], ["Si", 0.8333, 0.5, 0.429], ["Si", 0.0, 0.8333, 0.429], ["Si", 0.0, 0.3333, 0.429], ["C", 1.0, 0.5, 0.4155], ["C", 0.1667, 0.8333, 0.4155], ["C", 0.0, 0.0, 0.4155], ["C", 0.1667, 0.3333, 0.4155], ["C", 0.3333, 0.6667, 0.4155], ["C", 0.3333, 0.1667, 0.4155], ["C", 0.5, 0.5, 0.4155], ["C", 0.6667, 0.8333, 0.4155], ["C", 0.5, 1.0, 0.4155], ["C", 0.6667, 0.3333, 0.4155], ["C", 0.8333, 0.6667, 0.4155], ["C", 0.8333, 0.1667, 0.4155], ["Si", 1.0, 0.5, 0.3746], ["Si", 0.1667, 0.8333, 0.3746], ["Si", 0.0, 0.0, 0.3746], ["Si", 0.1667, 0.3333, 0.3746], ["Si", 0.3333, 0.6667, 0.3746], ["Si", 0.3333, 0.1667, 0.3746], ["Si", 0.5, 0.5, 0.3746], ["Si", 0.6667, 0.8333, 0.3746], ["Si", 0.5, 1.0, 0.3746], ["Si", 0.6667, 0.3333, 0.3746], ["Si", 0.8333, 0.6667, 0.3746], ["Si", 0.8333, 0.1667, 0.3746], ["C", 0.1667, 0.6667, 0.361], ["C", 0.3333, 0.0, 0.361], ["C", 0.1667, 0.1667, 0.361], ["C", 0.3333, 0.5, 0.361], ["C", 0.5, 0.8333, 0.361], ["C", 0.5, 0.3333, 0.361], ["C", 0.6667, 0.6667, 0.361], ["C", 0.8333, 0.0, 0.361], ["C", 0.6667, 0.1667, 0.361], ["C", 0.8333, 0.5, 0.361], ["C", 0.0, 0.8333, 0.361], ["C", 0.0, 0.3333, 0.361], ["H", 0.1667, 0.6667, 0.3378], ["H", 0.3333, 0.0, 0.3378], ["H", 0.1667, 0.1667, 0.3378], ["H", 0.3333, 0.5, 0.3378], ["H", 0.5, 0.8333, 0.3378], ["H", 0.5, 0.3333, 0.3378], ["H", 0.6667, 0.6667, 0.3378], ["H", 0.8333, 0.0, 0.3378], ["H", 0.6667, 0.1667, 0.3378], ["H", 0.8333, 0.5, 0.3378], ["H", 0.0, 0.8333, 0.3378], ["H", 0.0, 0.3333, 0.3378], ["Si", 0.0009, 0.5016, 0.001], ["Si", 0.1635, 0.8286, 0.9987], ["Si", 0.0032, 1.0, 0.9992], ["Si", 0.1663, 0.3317, 0.0008], ["Si", 0.3366, 0.6653, 0.9996], ["Si", 0.3353, 0.1692, 0.0008], ["Si", 0.5017, 0.4992, 0.001], ["Si", 0.6701, 0.8351, 0.9995], ["Si", 0.505, 0.9991, 0.9986], ["Si", 0.6642, 0.33, 0.0016], ["Si", 0.8356, 0.6652, 0.9994], ["Si", 0.8362, 0.1693, 0.0003], ["C", 0.1689, 0.6665, 0.0132], ["C", 0.3335, 0.9986, 0.0108], ["C", 0.1685, 0.1668, 0.0137], ["C", 0.3339, 0.498, 0.0134], ["C", 0.501, 0.832, 0.0135], ["C", 0.4998, 0.3323, 0.0151], ["C", 0.6694, 0.6668, 0.0126], ["C", 0.8376, 0.0024, 0.0133], ["C", 0.6683, 0.1662, 0.014], ["C", 0.8333, 0.4982, 0.0136], ["C", 0.0003, 0.8326, 0.0132], ["C", 0.0023, 0.3362, 0.0134], ["Si", 0.1672, 0.6668, 0.0543], ["Si", 0.3331, 0.9993, 0.0536], ["Si", 0.167, 0.1667, 0.0545], ["Si", 0.3334, 0.4995, 0.0544], ["Si", 0.5001, 0.8331, 0.054], ["Si", 0.4995, 0.3328, 0.0552], ["Si", 0.6675, 0.667, 0.054], ["Si", 0.834, 0.0003, 0.0541], ["Si", 0.6668, 0.1661, 0.0545], ["Si", 0.8333, 0.4997, 0.0545], ["Si", 0.9997, 0.8332, 0.0541], ["Si", 0.0002, 0.334, 0.0546], ["C", 0.1667, 0.5, 0.0679], ["C", 0.3333, 0.8333, 0.0679], ["C", 0.1667, 1.0, 0.0679], ["C", 0.3333, 0.3333, 0.0679], ["C", 0.5, 0.6667, 0.0679], ["C", 0.5, 0.1667, 0.0679], ["C", 0.6667, 0.5, 0.0679], ["C", 0.8333, 0.8333, 0.0679], ["C", 0.6667, 1.0, 0.0679], ["C", 0.8333, 0.3333, 0.0679], ["C", 0.0, 0.6667, 0.0679], ["C", 0.0, 0.1667, 0.0679], ["Si", 0.1667, 0.5, 0.1088], ["Si", 0.3333, 0.8333, 0.1088], ["Si", 0.1667, 1.0, 0.1088], ["Si", 0.3333, 0.3333, 0.1088], ["Si", 0.5, 0.6667, 0.1088], ["Si", 0.5, 0.1667, 0.1088], ["Si", 0.6667, 0.5, 0.1088], ["Si", 0.8333, 0.8333, 0.1088], ["Si", 0.6667, 1.0, 0.1088], ["Si", 0.8333, 0.3333, 0.1088], ["Si", 0.0, 0.6667, 0.1088], ["Si", 0.0, 0.1667, 0.1088], ["C", 0.1667, 0.6667, 0.1225], ["C", 0.3333, 0.0, 0.1225], ["C", 0.1667, 0.1667, 0.1225], ["C", 0.3333, 0.5, 0.1225], ["C", 0.5, 0.8333, 0.1225], ["C", 0.5, 0.3333, 0.1225], ["C", 0.6667, 0.6667, 0.1225], ["C", 0.8333, 0.0, 0.1225], ["C", 0.6667, 0.1667, 0.1225], ["C", 0.8333, 0.5, 0.1225], ["C", 0.0, 0.8333, 0.1225], ["C", 0.0, 0.3333, 0.1225], ["Si", 0.1667, 0.6667, 0.1633], ["Si", 0.3333, 0.0, 0.1633], ["Si", 0.1667, 0.1667, 0.1633], ["Si", 0.3333, 0.5, 0.1633], ["Si", 0.5, 0.8333, 0.1633], ["Si", 0.5, 0.3333, 0.1633], ["Si", 0.6667, 0.6667, 0.1633], ["Si", 0.8333, 0.0, 0.1633], ["Si", 0.6667, 0.1667, 0.1633], ["Si", 0.8333, 0.5, 0.1633], ["Si", 0.0, 0.8333, 0.1633], ["Si", 0.0, 0.3333, 0.1633], ["C", 1.0, 0.5, 0.1767], ["C", 0.1667, 0.8333, 0.1767], ["C", 0.0, 0.0, 0.1767], ["C", 0.1667, 0.3333, 0.1767], ["C", 0.3333, 0.6667, 0.1767], ["C", 0.3333, 0.1667, 0.1767], ["C", 0.5, 0.5, 0.1767], ["C", 0.6667, 0.8333, 0.1767], ["C", 0.5, 1.0, 0.1767], ["C", 0.6667, 0.3333, 0.1767], ["C", 0.8333, 0.6667, 0.1767], ["C", 0.8333, 0.1667, 0.1767], ["Si", 1.0, 0.5, 0.2177], ["Si", 0.1667, 0.8333, 0.2177], ["Si", 0.0, 0.0, 0.2177], ["Si", 0.1667, 0.3333, 0.2177], ["Si", 0.3333, 0.6667, 0.2177], ["Si", 0.3333, 0.1667, 0.2177], ["Si", 0.5, 0.5, 0.2177], ["Si", 0.6667, 0.8333, 0.2177], ["Si", 0.5, 1.0, 0.2177], ["Si", 0.6667, 0.3333, 0.2177], ["Si", 0.8333, 0.6667, 0.2177], ["Si", 0.8333, 0.1667, 0.2177], ["C", 0.1667, 0.6667, 0.2313], ["C", 0.3333, 0.0, 0.2313], ["C", 0.1667, 0.1667, 0.2313], ["C", 0.3333, 0.5, 0.2313], ["C", 0.5, 0.8333, 0.2313], ["C", 0.5, 0.3333, 0.2313], ["C", 0.6667, 0.6667, 0.2313], ["C", 0.8333, 0.0, 0.2313], ["C", 0.6667, 0.1667, 0.2313], ["C", 0.8333, 0.5, 0.2313], ["C", 0.0, 0.8333, 0.2313], ["C", 0.0, 0.3333, 0.2313], ["H", 0.1667, 0.6667, 0.2544], ["H", 0.3333, 0.0, 0.2544], ["H", 0.1667, 0.1667, 0.2544], ["H", 0.3333, 0.5, 0.2544], ["H", 0.5, 0.8333, 0.2544], ["H", 0.5, 0.3333, 0.2544], ["H", 0.6667, 0.6667, 0.2544], ["H", 0.8333, 0.0, 0.2544], ["H", 0.6667, 0.1667, 0.2544], ["H", 0.8333, 0.5, 0.2544], ["H", 0.0, 0.8333, 0.2544], ["H", 0.0, 0.3333, 0.2544], ["Si", 0.7315, 0.4959, 0.6501], ["N", 0.1751, 0.7306, 0.8664], ["O", 0.3816, 0.4086, 0.8709], ["O", 0.0754, 0.7654, 0.7661], ["Si", 0.9596, 0.27, 0.7271], ["O", 0.6476, 0.1919, 0.9104], ["O", 0.0521, 0.8814, 0.8876], ["O", 0.8434, 0.1811, 0.9647], ["O", 0.3657, 0.0635, 0.8955], ["O", 0.1391, 0.4537, 0.8597], ["Si", 0.526, 0.2213, 0.8952], ["Ga", 0.3451, 0.211, 0.7676], ["N", 0.5926, 0.509, 0.8261], ["N", 0.8726, 0.6128, 0.8567], ["Si", 0.5117, 0.3455, 0.9513], ["O", 0.8003, 0.1291, 0.7253], ["Ga", 0.8161, 0.4274, 0.7551], ["O", 0.321, 0.3569, 0.6744], ["Ga", 0.2612, 0.7313, 0.6562], ["O", 0.5257, 0.0051, 0.964], ["O", 0.1798, 0.8371, 0.6286], ["O", 0.3185, 0.0346, 0.7538], ["O", 0.4771, 0.4195, 0.7654], ["Ga", 0.613, 0.2007, 0.7948], ["O", 0.61, 0.1547, 0.6948], ["Ga", 0.6838, 0.0049, 0.9485], ["N", 0.6898, 0.3501, 0.6286], ["O", 0.8494, 0.4526, 0.669], ["O", 0.1664, 0.1934, 0.9057], ["O", 0.6384, 0.326, 0.9665], ["Si", 0.7975, 0.9128, 0.6514], ["O", 0.3981, 0.6488, 0.7325], ["Ga", 0.4656, 0.8338, 0.8084], ["O", 0.7288, 0.9972, 0.6675], ["Si", 0.1988, 0.2526, 0.6973], ["Si", 0.0078, 0.0726, 0.7671], ["O", 0.1444, 0.3126, 0.9646], ["O", 0.1535, 0.5823, 0.6793], ["N", 0.7772, 0.6001, 0.7511], ["Ga", 0.5606, 0.0046, 0.6681], ["N", 0.7633, 0.4053, 0.795], ["N", 0.36, 0.9084, 0.6757], ["O", 0.0217, 0.9842, 0.8337], ["Ga", 0.4602, 0.3235, 0.8385], ["O", 0.2712, 0.1486, 0.8453], ["O", 0.1879, 0.3318, 0.6263], ["Si", 0.3471, 0.6522, 0.9297], ["O", 0.7417, 0.0099, 0.9108], ["O", 0.0252, 0.2227, 0.7543], ["N", 0.952, 0.426, 0.7305], ["Ga", 0.0066, 0.9274, 0.7022], ["O", 0.136, 0.7968, 0.9635], ["Ga", 0.0124, 0.5655, 0.701], ["O", 0.3322, 0.6467, 0.9651], ["O", 0.7628, 0.9552, 0.8434], ["Si", 0.778, 0.1716, 0.8972], ["O", 0.0268, 0.0085, 0.9641], ["Si", 0.7305, 0.6379, 0.8453], ["Si", 0.0202, 0.7181, 0.8796], ["Ga", 0.3938, 0.4864, 0.7412], ["O", 0.9993, 0.5101, 0.9631], ["O", 0.983, 0.6438, 0.9141], ["O", 0.9969, 0.4919, 0.6246], ["O", 0.4537, 0.2243, 0.8018], ["Si", 0.64, 0.111, 0.726], ["O", 0.153, 0.0892, 0.688], ["Ga", 0.1965, 0.0639, 0.8816], ["O", 0.8728, 0.0043, 0.7902], ["O", 0.4765, 0.4683, 0.6269], ["N", 0.1646, 0.1349, 0.7868], ["O", 0.3502, 0.6812, 0.8303], ["Ga", 0.0278, 0.3689, 0.9417], ["O", 0.641, 0.2184, 0.7524], ["Ga", 0.7721, 0.6475, 0.7022], ["O", 0.9496, 0.9898, 0.6313], ["Si", 0.852, 0.3608, 0.6394], ["O", 0.7949, 0.7576, 0.8187], ["O", 0.8543, 0.6539, 0.9641], ["O", 0.5666, 0.2739, 0.8628], ["Si", 0.6592, 0.0305, 0.846], ["O", 0.346, 0.2005, 0.9635], ["O", 0.2251, 0.9326, 0.808], ["Ga", 0.6486, 0.5112, 0.7878], ["O", 0.2063, 0.4869, 0.9207], ["Ga", 0.603, 0.8114, 0.8889], ["O", 0.3365, 0.8115, 0.7731], ["O", 0.8344, 0.8334, 0.6791], ["Ga", 0.1607, 0.1631, 0.9445], ["N", 0.3262, 0.1732, 0.6301], ["O", 0.6806, 0.8482, 0.9649], ["O", 0.508, 0.0264, 0.6274], ["Ga", 0.891, 0.5103, 0.825], ["O", 0.6734, 0.8127, 0.6278], ["N", 0.5304, 0.9132, 0.8692], ["Si", 0.188, 0.6074, 0.8433], ["O", 0.2864, 0.3008, 0.7282], ["O", 0.3329, 0.668, 0.6275], ["Ga", 0.5246, 0.5187, 0.8976], ["Ga", 0.3502, 0.8683, 0.8844], ["O", 0.9354, 0.2891, 0.909], ["O", 0.5363, 0.9384, 0.7334], ["Ga", 0.2146, 0.39, 0.8858], ["Si", 0.1768, 0.0523, 0.8168], ["O", 0.6751, 0.684, 0.875], ["O", 0.5039, 0.4809, 0.9657], ["N", 0.5872, 0.0363, 0.8143], ["N", 0.52, 0.354, 0.9158], ["N", 0.4934, 0.6597, 0.9144], ["Si", 0.3279, 0.3297, 0.6404], ["O", 0.8439, 0.212, 0.6281], ["O", 0.0724, 0.5615, 0.817], ["N", 0.9683, 0.931, 0.7426], ["O", 0.6485, 0.5201, 0.6768], ["N", 0.9728, 0.7259, 0.7097], ["Si", 0.4613, 0.7946, 0.7527], ["Si", 0.8618, 0.9297, 0.8208], ["Si", 0.2391, 0.8938, 0.7741], ["O", 0.5474, 0.7764, 0.7793], ["O", 0.8137, 0.6393, 0.6292], ["O", 0.0603, 0.2767, 0.6996], ["Si", 0.9951, 0.6623, 0.9481], ["Ga", 0.3257, 0.015, 0.6478], ["O", 0.7767, 0.1819, 0.8624], ["Si", 0.9458, 0.7589, 0.7467], ["O", 0.3318, 0.7877, 0.9202]]}, "definitions": "The barrier for holes is the channel's valence edge less the insulator's, and that for electrons is the insulator's conduction edge less the channel's. By our own rule, the glass's valence edge passes over one filled level for every 20 anions, which in oxides usually puts it 0.2 to 0.7 eV under the highest, and with nitrogen can put it further. Its conduction edge passes over up to as many empty levels that are spread over fewer than ten atoms.", "run_times": ["r²SCAN and HSE06 on the channel's crystal (8 atoms): 8 s on 16 vCPUs (Intel Xeon).", "melt, quench and vibrations of the glass with PET-MAD, 6 runs (124 atoms): 2,736 to 2,881 s each on 4 vCPUs (AMD EPYC).", "r²SCAN relaxation of the glass in the DFT code, 6 runs (124 atoms): 181 to 473 s each on 16 vCPUs (AMD EPYC, Intel Xeon).", "levels of the glass in the DFT code, once with HSE06 and twice with dielectric-dependent PBE0, 6 runs (124 atoms): 323 to 810 s each on 16 vCPUs (AMD EPYC, Intel Xeon).", "melt and quench of the insulator on the channel with PET-MAD, 10 runs (293 atoms): 698 to 1,502 s each on 16 vCPUs (AMD EPYC, Intel Xeon).", "r²SCAN relaxation of the stack in the DFT code, 10 runs (389 atoms): 133 to 384 s each on 16 vCPUs (AMD EPYC, Intel Xeon)."]}